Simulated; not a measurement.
{"formula": "NdCo3Ga2", "space_group": "P6/mmm", "property": "magnetic moments under pressure", "method": {"name": "r²SCAN, from cells of slightly less and more volume with the shape and atoms relaxed, at 0 K", "program": "our DFT code", "known_error": "In our tests of r²SCAN on three strongly magnetic metals, the net moment's fall with pressure was within 12% of the measured one in two of them, but three times too small in YFe₂, and in 29 crystals whose d ln m/d ln V was 1 or more, another meta-GGA found no magnetic order in half, and typically differed by a factor of two in the rest; none of those tests used our PAW files with 4f in the core."}, "notes": ["The remaining notes are on the crystal's structure and ground state.", "Nd is calculated as trivalent, with its 4f electrons held in the core, so their moment and levels are left out. Its PAW file is pslibrary's, regenerated with an added f projector that was set by agreement with VASP.", "r²SCAN puts the magnetic metals Cr, Fe and Co too low in energy beside many of their compounds, so one that has been made can seem unstable, most of all where that element is among its competing phases.", "r²SCAN can give a metal moments that are too large, or that the real one lacks, and can choose the wrong order."], "caution": "The crystal's structure or ground state is in some doubt; see the notes after the results.", "structure": {"cell": {"a": 8.914, "c": 4.014}, "sites": [["Nd", "1a", 0, 0, 0], ["Nd", "2d", "1/3", "2/3", 0.5], ["Co", "3f", 0.5, 0, 0], ["Co", "6l", 0.1836, 0.3672, 0], ["Ga", "6k", 0.3064, 0, 0.5]], "relaxed_in": "r²SCAN", "starting_structure": "a calculated one from the Materials Project"}, "values": {"log_moment_slope_with_log_volume": 1.55, "hydrostatic_bulk_modulus_GPa": 121}, "ground_state": {"method": "r²SCAN", "program": "our DFT code", "energy_above_hull_meV_per_atom": 145, "magnetic_order_without_4f_moments": "antiferromagnetic"}, "notes_on_the_results": {"notes": ["With 2% less and more volume (steps of 0.02 in ln V), and the shape and atoms relaxed, in the same magnetic order, the pressure changes by +2.54 and −2.30 GPa, which is a bulk modulus of 121 GPa. Each 1% of volume changes a by 0.31% and c by 0.38%.", "The integral of the spin density's size, which is 0.86 μB per atom, changes by −3.20% when squeezed and by +3.00% when stretched, so d ln m/d ln V is 1.55.", "The remaining notes are on the crystal's structure and ground state.", "Another structure of this formula, one from the Materials Project in space group P6/mmm too but with its atoms arranged differently, lies 27 meV per atom below the crystal."]}, "run_times": {"this_property": ["Our DFT code, r²SCAN relaxation in a fixed cell, 7 runs (36 atoms, 6×6×6 k-mesh, spin-polarised): from 77 s (2 steps) to 4.6 min (3 steps) on 16 vCPUs, summing to 14 min."]}}